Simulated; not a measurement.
{"material": "Two layers of HfSe₂, antiparallel", "series": ["Two layers of HfSe₂, antiparallel: the biaxial strain changes", "Two layers of HfSe₂, antiparallel: the vertical pressure changes", "One layer on HfSe₂, antiparallel, on a common lattice: the upper layer changes", "HfSe₂ on one layer, antiparallel, on a common lattice: the lower layer changes", "Bilayers of one compound, octahedral (T), in which one layer is the mirror image of the other: the compound changes"], "method": "Plane-wave PAW DFT in VASP, with static nuclei and a dipole correction, for a free-standing stack. It's relaxed in r²SCAN+rVV10 at 380 eV and 12×12 k-points, and again in each of rev-vdW-DF2, optB86b-vdW and LDA, on that method's own lattice. The lattice is the lone layer's. HSE06-D3(BJ) gives single points on the r²SCAN+rVV10 structures, at 350 eV and 9×9 k-points. Levels are generalised Kohn–Sham ones, on the mesh and the lines of symmetry, or for HSE06 on its mesh and at the main method's edges and valleys. Spin–orbit coupling is left out unless it's named, and starts with spin were tried in r²SCAN+rVV10. Each layer's type of structure is assumed, and it may never have been made in that form. The whole upper layer is shifted along the cell's long diagonal, and at each shift only its mean place in the plane is held. Each stacking keeps its symmetry, which in the hollows is threefold. Barriers and stresses are read from a Fourier series through those energies and slopes. Real bilayers switch by moving their walls, so the barrier gives no coercive field. The FFT grids are set by hand, so that compared runs share them, and VASP warns wherever one is under its accurate size.", "definitions": "In the eclipsed stacking the facing anions lie over each other, and the hollow ones are a third and two thirds of the cell's long diagonal from it. A stacking's letters are its planes' sites from the bottom, with capitals for the anions and a space between layers. Two layers are parallel if the sites run the same way from the first plane of each to its second. The binding energy is against the layers alone on the same lattice, per area of one interface, and a spacing is between the facing planes of atoms. The potential's step is the electrostatic potential in the vacuum above less that below, and so is positive where the dipole points up. An electron's vacuum level is that much higher below than above. The polarisation is the dipole per area, which is ε₀ times the step. The moved electrons are those that cross the middle of a gap as the layers are put together.", "known_errors": ["Against measurements, r²SCAN+rVV10's mean absolute error, as a share of their mean, is 16% for the steps of BN's and four dichalcogenides' parallel stacks of 2 to 6 layers (chiefly Wang et al., arXiv:2108.07659, and Cao et al., arXiv:2407.20303; 14 values, mostly too low; 18% in changes between like cases, with 13 of 16 the right way; mark met); 2.8% for a BN bilayer's steps up to 1.7 GPa (arXiv:2609.30491; 5 values, mostly too high; 13% in changes between like cases, with 10 of 10 the right way; mark met); 6% for the splittings at K between the layers of WSe₂ (2 values; 36% in changes between like cases, with 1 of 1 the right way; mark met); 7% for bilayers' shear modes (10 values, mostly too low; 29% in changes between like cases, with 4 of 4 the right way; mark met); 6% for their breathing modes (7 values, mostly too low; 48% in changes between like cases, with 5 of 5 the right way; mark met); 51% for a shear wall's width in WS₂ (Weston et al., arXiv:1911.12664, who don't define it; 1 value, too high; mark missed); 0.3% for hexagonal layers' lattice constants, against their bulk crystals' (11 values, mostly too high; 2.2% in changes between like cases, with 53 of 53 the right way; mark met); 1.6% for the distances between layers' middles, against their bulk crystals' (13 values, mostly too high; 3.4% in changes between like cases, with 67 of 67 the right way; mark met). The marks are our own, and were set beforehand.", "Barriers and binding energies weren't checked against measurements. In an early sample of these bilayers, the bridge's energy differs from the RPA's by 6% (40 cases, and 30% at worst) in r²SCAN+rVV10, and by 77% (40 cases, mostly above, and 124% at worst) in HSE06-D3(BJ). Neither the RPA nor HSE06-D3(BJ) has its own spacings, on which that energy depends steeply.", "The LDA has no long-range dispersion. Its binding energies in an early sample of bilayers differ from r²SCAN+rVV10's by 34% (144 cases, mostly below, and 50% at worst).", "In an early sample, Quantum ESPRESSO differs from VASP by 7% (47 cases, mostly below, and at worst −9.9 against +1.9 mV) in the step, and 11% (56 cases, mostly below, and 18% at worst) in the bridge's energy. Each such percentage is the sum of the differences' sizes over the sum of the values'. A later case can differ by more than the sample's worst.", "A Janus layer's own step differs between the codes through Quantum ESPRESSO's potentials, which were made for PBE. In one MoSSe layer its step is 11% under VASP's with PseudoDojo's and 5% over with SG15's, while harder potentials move VASP's by under 2%.", "Band edges and gaps weren't checked against measurements. These methods' gaps, HSE06's included, are usually under a free layer's quasiparticle gap."], "layers_from_the_bottom": [{"layer": "HfSe₂", "structure": "octahedral (T)", "r²SCAN+rVV10": {"own_lattice_constant_A": 3.748, "strain_percent": 0.0, "size_of_its_own_step_V": 0.0}}], "symmetry": "The two hollow stackings are each other's mirror images, with the same energy and opposite dipoles. So only the first is listed, and the bridge and the eclipsed stacking have no vertical dipole.", "lattice_constant_A": {"r²SCAN+rVV10": 3.748, "rev-vdW-DF2": 3.734, "optB86b-vdW": 3.728, "LDA": 3.674}, "binding_energy_in_the_lower_hollow_meV_per_A2": {"r²SCAN+rVV10": 16.52, "LDA": 11.67}, "stackings": {"first hollow": {"sites": "AbC AcB", "spacing_A": {"r²SCAN+rVV10": 3.199, "rev-vdW-DF2": 3.108, "optB86b-vdW": 3.114, "LDA": 2.976}, "potential's_step_mV": {"r²SCAN+rVV10": 59.9, "rev-vdW-DF2": 80.5, "optB86b-vdW": 79.3, "LDA": 110.8, "HSE06-D3(BJ)": 51.4}, "upward_force_left_on_the_upper_layer_eV_per_A_per_cell": {"HSE06-D3(BJ)": -0.126}, "electrons_moved_up_1e12_per_cm2": {"r²SCAN+rVV10": [-1.38]}, "rise_of_the_mean_potential_at_the_atoms_between_the_layers_mV": {"r²SCAN+rVV10": 50.3, "rev-vdW-DF2": 68.3, "rev-vdW-DF2 with spin–orbit coupling": 67.9, "optB86b-vdW": 67.6, "LDA": 92.6, "HSE06": 42.7}, "shear_mode_of_rigid_layers_per_cm": {"r²SCAN+rVV10": 11.6, "optB86b-vdW": 11.8, "LDA": 11.8}, "breathing_mode_of_rigid_layers_per_cm": {"r²SCAN+rVV10": 26.2, "rev-vdW-DF2": 27.3, "optB86b-vdW": 27.0, "LDA": 28.9}, "gap_eV": {"r²SCAN+rVV10": 0.866, "rev-vdW-DF2": 0.408, "optB86b-vdW": 0.402, "LDA": 0.174, "HSE06": 1.218}, "valence_and_conduction_edges_against_the_vacuum_above_eV": {"r²SCAN+rVV10": [-5.837, -4.971], "rev-vdW-DF2": [-5.581, -5.173], "optB86b-vdW": [-5.534, -5.132], "LDA": [-5.451, -5.278], "HSE06": [-6.034, -4.816]}, "their_places": {"r²SCAN+rVV10": ["Γ, with 78% and 22% on the layers from the bottom", "M, with 2% and 98% on the layers from the bottom"], "rev-vdW-DF2 with spin–orbit coupling": ["Γ, with 79% and 21% on the layers from the bottom", "M, with 3% and 97% on the layers from the bottom"], "HSE06": ["Γ, with 74% and 26% on the layers from the bottom", "M, with 8% and 92% on the layers from the bottom"]}}, "bridge": {"sites": "midway between the hollows", "energy_over_the_first_hollow_meV_per_cell": {"r²SCAN+rVV10": 12.94, "LDA": 12.25, "HSE06-D3(BJ)": 21.21}, "spacing_A": {"r²SCAN+rVV10": 3.286, "LDA": 3.065}, "upward_force_left_on_the_upper_layer_eV_per_A_per_cell": {"HSE06-D3(BJ)": -0.122}}, "eclipsed": {"sites": "AbC CbA", "energy_over_the_first_hollow_meV_per_cell": {"r²SCAN+rVV10": 67.97, "LDA": 58.45, "HSE06-D3(BJ)": 114.59}, "spacing_A": {"r²SCAN+rVV10": 3.736, "rev-vdW-DF2": 3.622, "optB86b-vdW": 3.623, "LDA": 3.501}, "upward_force_left_on_the_upper_layer_eV_per_A_per_cell": {"HSE06-D3(BJ)": -0.11}}}, "sliding_between_the_hollows": {"change_in_the_step_from_the_first_to_the_second_mV": {"r²SCAN+rVV10": -119.9, "rev-vdW-DF2": -161.0, "optB86b-vdW": -158.5, "LDA": -221.7, "HSE06-D3(BJ)": -102.8}, "half_the_change_in_polarisation_pC_per_m": {"r²SCAN+rVV10": 0.531, "rev-vdW-DF2": 0.713, "optB86b-vdW": 0.702, "LDA": 0.981, "HSE06-D3(BJ)": 0.455}, "methods_agree_on_that_change's_sign": "yes", "barrier_from_the_lower_hollow_meV_per_cell": {"r²SCAN+rVV10": 12.94, "LDA": 12.25}, "barrier_from_the_lower_hollow_meV_per_A2": {"r²SCAN+rVV10": 1.064, "LDA": 1.048}, "largest_shear_stress_out_of_the_lower_hollow_MPa": {"r²SCAN+rVV10": 247.0, "LDA": 251.0}}, "lone_wall_between_opposite_domains": {"model": "These are worked out from each method's sliding curve and the layer's stiffness, by the continuum Frenkel–Kontorova model of two flat sheets that share the strain, and not from a cell with a wall in it. A shear wall runs along the slip, and a tensile one across it. The width is the slip over its steepest gradient.", "layer's_C11_and_C12_N_per_m": {"r²SCAN+rVV10": [78.9, 14.5], "rev-vdW-DF2": [72.4, 13.2], "optB86b-vdW": [73.1, 13.6], "LDA": [75.6, 14.1]}, "shear_wall's_energy_eV_per_nm": {"r²SCAN+rVV10": 0.666, "optB86b-vdW": 0.643, "LDA": 0.639}, "shear_wall's_width_nm": {"r²SCAN+rVV10": 4.7, "optB86b-vdW": 4.47, "LDA": 4.54}, "tensile_wall's_energy_eV_per_nm": {"r²SCAN+rVV10": 1.042, "optB86b-vdW": 1.007, "LDA": 1.002}, "tensile_wall's_width_nm": {"r²SCAN+rVV10": 7.36, "optB86b-vdW": 7.0, "LDA": 7.12}}, "r²SCAN+rVV10_along_the_long_diagonal": {"shift_from_the_eclipsed_stacking_A": [0.0, 1.082, 2.164, 2.705, 3.246], "energy_meV_per_cell": [67.97, 41.11, 0.0, 7.31, 12.94], "spacing_A": [3.736, 3.5, 3.199, 3.247, 3.286], "potential's_step_mV": [0.0, 13.1, 59.9, 40.7, 0.0]}, "r²SCAN+rVV10_structure_in_the_first_hollow": {"cell_A": [[3.2462, -1.8742, 0.0], [3.2462, 1.8742, 0.0], [0.0, 0.0, 24.0]], "fractional_positions": {"Se": "0.0000 0.0000 0.3034; 0.6667 0.6667 0.4333; 0.0000 0.0000 0.5666; 0.3333 0.3333 0.6966", "Hf": "0.3333 0.3333 0.3684; 0.6667 0.6667 0.6316"}}, "run_times": ["r²SCAN+rVV10 relaxation in VASP, 7 runs (3 to 6 atoms): 72 to 241 s each on 8 vCPUs (AMD EPYC, Intel Xeon).", "r²SCAN+rVV10 relaxation in VASP, 4 runs (6 atoms): 255 to 429 s each on 16 vCPUs (Intel Xeon).", "r²SCAN+rVV10 single point and bands in VASP (6 atoms): 113 s on 16 vCPUs (AMD EPYC).", "r²SCAN+rVV10 single points in VASP (6 atoms): 690 s on 8 vCPUs (AMD EPYC).", "rev-vdW-DF2 relaxation in VASP, 9 runs (3 to 6 atoms): 47 to 662 s each on 8 vCPUs (AMD EPYC, Intel Xeon).", "rev-vdW-DF2 single point and bands in VASP (6 atoms): 86 s on 8 vCPUs (Intel Xeon).", "rev-vdW-DF2 single point and bands with spin–orbit coupling in VASP (6 atoms): 446 s on 16 vCPUs (AMD EPYC).", "rev-vdW-DF2 single points in VASP (6 atoms): 319 s on 8 vCPUs (AMD EPYC).", "optB86b-vdW relaxation in VASP, 9 runs (3 to 6 atoms): 33 to 515 s each on 8 vCPUs (AMD EPYC, Intel Xeon).", "optB86b-vdW single point and bands in VASP (6 atoms): 108 s on 8 vCPUs (AMD EPYC).", "optB86b-vdW single points in VASP (6 atoms): 353 s on 8 vCPUs (AMD EPYC).", "LDA relaxation in VASP, 9 runs (3 to 6 atoms): 30 to 339 s each on 8 vCPUs (AMD EPYC, Intel Xeon).", "LDA single point and bands in VASP (6 atoms): 75 s on 8 vCPUs (AMD EPYC).", "LDA single points in VASP (6 atoms): 168 s on 8 vCPUs (AMD EPYC).", "HSE06-D3(BJ) single point in VASP, 3 runs (6 atoms): 935 to 1,889 s each on 32 vCPUs (AMD EPYC, Intel Xeon).", "r²SCAN+rVV10 single points with spin in VASP (6 atoms): 429 s on 8 vCPUs (Intel Xeon).", "r²SCAN+rVV10 single points of the layers, together and alone, in VASP (6 atoms): 276 s on 8 vCPUs (AMD EPYC)."]}